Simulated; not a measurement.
{"formula": "Eu2Be2GeO7", "space_group": "P-42_1m", "property": "magnetic ground state among collinear orders", "method": {"name": "r²SCAN", "program": "dft", "known_error": "On compounds whose moments are Eu's in our tests, it told rightly whether a magnet has a net moment or is an antiferromagnet in 40 of 65, gave a net moment to 25 of the 51 antiferromagnets, and gave moments to all 6 that have no magnetic order. Its competing phases and elements may have used any of our builds. Put on one zero, their energies agreed within 0.13 meV per atom in nine of ten, but about one magnetic run in fifty ended in another state."}, "notes": ["The moments are spins alone, and a site's is that within a sphere whose radius is about 0.4 of its atom's shortest bond.", "A label such as O2 counts that element's sites, in the structure's order.", "r²SCAN puts Eu's filled 4f levels too high, which narrows the gap of a compound of divalent Eu or closes it, and its volume can be 5% too small. It also binds trivalent Eu too weakly, by about 0.6 eV for each Eu atom beyond its usual error, in our test against measurement.", "Beside the open 4f shell of trivalent Ce, Eu or Yb, the gap in r²SCAN usually opens at the 4f levels, and was 4 to 8 times too narrow in our tests on five oxides."], "caution": "Some of these results are doubtful; see the notes after them.", "structure": {"cell": {"a": 7.495, "c": 4.851}, "sites": [["Eu", "4e", 0.1599, 0.6599, 0.4999], ["Be", "4e", 0.3651, 0.8651, 0.0446], ["Ge", "2a", 0, 0, 0], ["O", "2c", 0, 0.5, 0.8225], ["O", "4e", 0.3578, 0.8578, 0.7187], ["O", "8f", 0.0785, 0.173, 0.7918]], "relaxed_in": "r²SCAN", "starting_structure": "a guess, made by putting other elements into another crystal's structure, and relaxing or resizing it with learned potentials"}, "values": {"magnetic_order": "antiferromagnetic", "kind_of_order_is_decided_in_this_method": false, "net_moment_μB_per_formula_unit": 0.0, "site_moments_μB": {"Eu": [5.96, -5.96], "O2": [0.04, -0.04]}, "list_of_orders": [{"order": "parallel spins", "energy_meV_per_magnetic_atom": 0}, {"order": "spins opposed in half of the Eu–Eu pairs at 3.38 Å, half at 3.98 Å, none at 4.86 Å and half at 5.63 Å", "energy_meV_per_magnetic_atom": 0.8}, {"order": "spins opposed in none of the Eu–Eu pairs at 3.38 Å, none at 3.98 Å, all at 4.86 Å and none at 5.63 Å", "energy_meV_per_magnetic_atom": 0.9}, {"order": "spins opposed in all of the Eu–Eu pairs at 3.38 Å, half at 3.98 Å, all at 4.86 Å and all at 5.63 Å", "energy_meV_per_magnetic_atom": 2.1}, {"order": "the ground state's order (spins opposed in all of the Eu–Eu pairs at 3.38 Å, half at 3.98 Å, none at 4.86 Å and all at 5.63 Å)", "energy_meV_per_magnetic_atom": 2.2}]}, "ground_state": {"method": "r²SCAN", "program": "dft", "energy_above_hull_meV_per_atom": 0}, "notes_on_the_results": {"notes": ["By their coarse meshes of k-points, the list's energies can be several meV off.", "Its Eu has a moment of about 6 μB, which marks it as trivalent, or nearly so. The real trivalent ion has no moment in its ground state, since its orbital moment, which is left out here, cancels its spin. r²SCAN also puts its one empty majority-spin 4f level at or just above the Fermi level, which closes any real gap or makes it far too narrow.", "The magnetic order is undecided, since the lowest states are too close to rank with confidence. One of them has a net moment of 6.0 μB per formula unit, and the values are for another. Spins are opposed in all of the Eu–Eu pairs at 3.39 Å and in half at 3.98 Å. The spins form alternating (100) layers, 1.4 to 2.4 Å apart.", "This is the lowest state found from 12 collinear starts. The list's distances and energies, per Eu, are from rougher runs with fewer k-points, on the structure relaxed from parallel spins. With the two compared states relaxed and with the full k-points, this state lies 2.2 meV per Eu below parallel spins. The gap depends on the order: in r²SCAN and on the same k-points, another state, with a net moment of 6.0 μB per formula unit, has a gap that is 0.06 eV narrower. In the rougher runs, an opposed order at +2.1 meV per Eu has a gap in r²SCAN that is 0.33 eV wider than parallel spins'. The list leaves out further states, from +2.2 up.", "In its magnetic order, a distortion shifts atoms by up to 0.01 Å, which is averaged out in the structure that is given."]}}